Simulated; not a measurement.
{"formula": "C14H8N6S2", "space_group": "P-1", "property": "relaxed structure and formation energy", "method": {"name": "r²SCAN+rVV10", "program": "dft", "known_error": "On molecular and organic crystals with hydrogen in our tests, none with a Hubbard U, it put 14 formation energies 0.1 eV per atom below their measured enthalpies, and made volumes 5% too small, on average. Its competing phases and elements may have used any of our builds. Put on one zero, their energies agreed within 0.13 meV per atom in nine of ten, but about one magnetic run in fifty ended in another state."}, "notes": ["The hull is built from a list of measured and predicted phases of these elements, in the same method. Most of those were relaxed by a learned potential and then loosely by DFT, which in a few left the potential's cell as it was.", "The formation energy leaves out zero-point energy, which matters with so much hydrogen.", "The cohesive energy is relative to free atoms, and not to free molecules.", "An organic compound can lie far above the hull and still keep, since its bonds change only over high barriers.", "The groups are judged by their atoms' distances, and leave out bonds to metals.", "A label such as C1 counts that element's sites, in the structure's order.", "The formation energy is relative to graphite, H₂ molecules, N₂ molecules and orthorhombic S₈.", "Our list of phases has no other structure of this formula, so none was compared.", "In a crystal of molecules, the gap in r²SCAN+rVV10 was typically 35 to 45% narrower than by G₀W₀ in our tests."], "structure": {"cell": {"a": 6.123, "b": 8.943, "c": 12.015, "alpha": 84.79, "beta": 85.03, "gamma": 78.49}, "sites": [["C", "2i", 0.0375, 0.1473, 0.3817], ["C", "2i", 0.1427, 0.0245, 0.7001], ["C", "2i", 0.1491, 0.8793, 0.6658], ["C", "2i", 0.2099, 0.8866, 0.3573], ["C", "2i", 0.2197, 0.0288, 0.3943], ["C", "2i", 0.2642, 0.1545, 0.9553], ["C", "2i", 0.2685, 0.1198, 0.0701], ["C", "2i", 0.3017, 0.5774, 0.2324], ["C", "2i", 0.3033, 0.6229, 0.1153], ["C", "2i", 0.3953, 0.7559, 0.3723], ["C", "2i", 0.4262, 0.1707, 0.1259], ["C", "2i", 0.4289, 0.7467, 0.9343], ["C", "2i", 0.4386, 0.6181, 0.3155], ["C", "2i", 0.4478, 0.7161, 0.0498], ["H", "2i", 0.0405, 0.2595, 0.4082], ["H", "2i", 0.142, 0.1181, 0.9088], ["H", "2i", 0.1511, 0.0558, 0.1147], ["H", "2i", 0.2952, 0.7891, 0.6745], ["H", "2i", 0.285, 0.0515, 0.7367], ["H", "2i", 0.3048, 0.7038, 0.894], ["H", "2i", 0.3658, 0.0453, 0.4328], ["H", "2i", 0.4324, 0.1478, 0.2158], ["N", "2i", 0.0325, 0.8607, 0.3094], ["N", "2i", 0.1544, 0.4896, 0.2662], ["N", "2i", 0.1537, 0.5682, 0.0648], ["N", "2i", 0.3811, 0.4801, 0.6534], ["N", "2i", 0.4022, 0.2341, 0.8955], ["N", "2i", 0.4534, 0.2429, 0.5548], ["S", "2i", 0.0236, 0.4702, 0.1581], ["S", "2i", 0.2736, 0.4016, 0.5599]], "relaxed_in": "r²SCAN+rVV10", "before_relaxation": {"source": "a measured one from the Crystallography Open Database", "space_group": "P-1", "cell": {"a": 6.33, "b": 9.007, "c": 12.25, "alpha": 84.43, "beta": 85.11, "gamma": 79.42}, "sites": [["C", "2i", 0.0552, 0.1448, 0.3829], ["C", "2i", 0.1247, 0.0214, 0.6993], ["C", "2i", 0.1266, 0.8783, 0.664], ["C", "2i", 0.217, 0.8873, 0.3565], ["C", "2i", 0.2279, 0.0274, 0.3946], ["C", "2i", 0.2756, 0.1575, 0.9554], ["C", "2i", 0.2776, 0.1263, 0.068], ["C", "2i", 0.2951, 0.5803, 0.2308], ["C", "2i", 0.2979, 0.6236, 0.1153], ["C", "2i", 0.3944, 0.7562, 0.3698], ["C", "2i", 0.4285, 0.1781, 0.1234], ["C", "2i", 0.4289, 0.7409, 0.9361], ["C", "2i", 0.4317, 0.6197, 0.3129], ["C", "2i", 0.4435, 0.714, 0.0493], ["H", "2i", 0.061, 0.2411, 0.4069], ["H", "2i", 0.1712, 0.1218, 0.9184], ["H", "2i", 0.1774, 0.0703, 0.1068], ["H", "2i", 0.2482, 0.7997, 0.6718], ["H", "2i", 0.2491, 0.0379, 0.7312], ["H", "2i", 0.3232, 0.7044, 0.9006], ["H", "2i", 0.3522, 0.0413, 0.4279], ["H", "2i", 0.4335, 0.1582, 0.2008], ["N", "2i", 0.0419, 0.8628, 0.3091], ["N", "2i", 0.148, 0.4958, 0.2652], ["N", "2i", 0.151, 0.5708, 0.0653], ["N", "2i", 0.3942, 0.478, 0.6583], ["N", "2i", 0.4128, 0.2355, 0.8953], ["N", "2i", 0.4559, 0.2443, 0.5596], ["S", "2i", 0.0209, 0.4753, 0.1583], ["S", "2i", 0.2844, 0.402, 0.566]]}}, "values": {"formation_energy_eV_per_atom": 0.113, "energy_above_hull_meV_per_atom": 266, "cohesive_energy_eV_per_atom": 5.27, "band_gap_eV": 2.76, "gap_is_direct": false, "least_direct_gap_eV": 2.82, "density_g_per_cm3": 1.68, "volume_Å3_per_atom": 10.67, "magnetic_order": "none", "covalent_groups_of_non_metals_per_formula_unit": {"C14H8N6S2": 1}, "dimensions_of_bonding": 0, "is_polar": false, "nearest_neighbours_Å": {"C–H": 1.08, "C–N": 1.33, "N–S": 1.61}, "neighbours": {"C1, C3, C5, C7, C11 and C12": "1 H at 1.08 Å and 2 C at 1.38 to 1.40 Å (C–C–C 118 to 119°)", "C2 and C6": "1 H at 1.09 Å, 1 N at 1.33 Å and 1 C at 1.39 Å (N–C–C 124°)", "C4, C8, C9, C10, C13 and C14": "1 N at 1.33 to 1.34 Å and 2 C at 1.40 to 1.47 Å", "H1, H2, H3, H4, H5, H6, H7 and H8": "1 C at 1.08 to 1.09 Å", "N1 and N5": "2 C at 1.33 to 1.34 Å (118° apart)", "N2, N3, N4 and N6": "1 C at 1.33 Å and 1 S at 1.61 to 1.63 Å (C–N–S 107 to 108°)", "S1 and S2": "2 N at 1.61 to 1.63 Å (99° apart)"}, "lowest_mixture_of_other_formulas": [{"formula": "C3H6N6", "space_group": "P2_1/c", "share_of_atoms": 0.4, "formation_energy_eV_per_atom": -0.23}, {"formula": "C", "share_of_atoms": 0.387}, {"formula": "(NH4)2S5", "space_group": "P2_1/c", "share_of_atoms": 0.2, "formation_energy_eV_per_atom": -0.3, "structure_is_from": "the Materials Project"}, {"formula": "N2", "space_group": "P4_2/mnm", "share_of_atoms": 0.013, "formation_energy_eV_per_atom": -0.047, "structure_is_from": "the Materials Project"}], "energy_above_that_mixture_meV_per_atom": 266}, "measured": ["Measured at 163 K: a = 6.330 Å, b = 9.007 Å, c = 12.250 Å, α = 84.43°, β = 85.11° and γ = 79.42° (Richardson and Steel, Acta Crystallographica C, 2001; COD 2011753). The relaxed volume is 6.0% smaller. In the measured cell, the relaxed fractional coordinates put every atom but H within 0.15 Å of its measured place, and every H within 0.30 Å. A measured place of H is often rough, above all where it was found with X-rays, which hardly see H and put it too near the atom that it is bonded to."], "notes_on_the_results": {"notes": ["DFT reaches this structure both by itself and after a learned potential has taken the relaxation's first steps. No distortion of lower symmetry was looked for, except any that an order of spins or orbitals brings, so the crystal may be unstable against one.", "Its volume ends 6% smaller than in the measured structure from which it began. The calculation leaves out thermal and zero-point expansion.", "The strongest bonds, judged by their lengths, form separate C₁₄H₈N₆S₂ groups, and the shortest contact between those is H–H at 2.26 Å. Between atoms other than H it is N–N at 3.04 Å.", "No moments survive from a start with parallel spins.", "The band gap is indirect, from Γ to a point near k = (0.31, 0.39, −0.33). The least direct gap lies at the zone-boundary point k = (0, 0, 0.5). Here k is in the reciprocal axes of the conventional cell."]}, "run_times": {"relaxation_and_ground_state": ["The learned potential PET-MAD, first guess at the structure, which DFT may not use (60 atoms): 91 s on 4 vCPUs (AMD EPYC).", "r²SCAN+rVV10 single point, 2 runs (60 atoms, 18 k-points, spin-polarised): 12 s each on 16 vCPUs (AMD EPYC).", "r²SCAN+rVV10 relaxation, 4 runs (60 atoms): from 12 s (12 k-points, 7 steps) to 27 s (18 k-points, 13 steps) on 16 vCPUs (AMD EPYC), summing to 71 s.", "r²SCAN+rVV10 single point with band energies, 3 runs (60 atoms, 16 k-points): from 7 s (bands at 15 k-points) to 65 s (bands at 66 k-points) on 16 vCPUs, summing to 93 s.", "Together these used 56 vCPU-minutes."]}}